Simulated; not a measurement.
{"formula": "SrCrO4", "space_group": "Cmcm", "property": "refractive index and optical absorption", "method": {"name": "r²SCAN by independent particles, moved to HSE06's gap, without excitons, local fields, phonons or spin–orbit coupling", "program": "dft", "known_error": "In our tests on 54 crystals with direct gaps over 1.2 eV, it missed the refractive index measured below the gap by 3% on average, while Abbe numbers were about a quarter too high, and absorption near the edge was often only half the measured."}, "notes": ["The chromate ion also absorbs light below this gap, by an excitation within the ion, so the gap is no edge of absorption. The onsets and the Abbe number are then too high, and the index too low.", "The onsets share the error of HSE06's gap. We have no test on chromates, and in our tests on 35 oxides of other early transition metals with wide gaps, HSE06 lay 1.0 eV above the measured edge of absorption on average.", "Coordinates of k are in the reciprocal axes of the conventional cell.", "The remaining notes are on the crystal's structure and ground state.", "In a chromate or an alkali metal's vanadate, the gap in r²SCAN can be too wide, as four were by 15 to 23% in our tests."], "values": {"refractive_index_at_long_wavelengths": 1.96, "electronic_permittivity": 3.86, "refractive_index_at_589_nm": 2.03, "refractive_index_at_589_nm_by_polarisation": {"along a": 2.0, "along b": 2.09, "along c": 2.0}, "birefringence_at_long_wavelengths": 0.082, "birefringence_at_589_nm": 0.093, "abbe_number": 19, "onset_of_direct_absorption_at_1_per_μm_eV": 4.06, "onset_above_band_gap_eV": 0.16, "onset_of_direct_absorption_at_10_per_μm_eV": 4.3, "direct_absorption_at_589_nm_per_μm": 0, "efficiency_of_an_ideal_solar_cell_0.5_μm_thick_by_direct_absorption_percent": 0.0}, "measured": ["Measured on SrCrO4 (P21/c): refractive index 2.01."], "structure": {"cell": {"a": 7.472, "b": 6.575, "c": 7.576}, "sites": [["Sr", "4c", 0, 0.1388, 0.25], ["Cr", "4c", 0, 0.6425, 0.25], ["O", "8f", 0, 0.2077, 0.5768], ["O", "8g", 0.1759, 0.4937, 0.25]], "relaxed_in": "r²SCAN", "starting_structure": "a calculated one from the Alexandria database"}, "ground_state": {"method": "r²SCAN", "program": "dft", "energy_above_hull_meV_per_atom": 15, "magnetic_order": "none"}, "notes_on_the_results": {"notes": ["Every transition is moved up by 1.12 eV, which makes the least direct gap 3.89 eV, as in HSE06. That is also its band gap.", "The transition across r²SCAN's least direct gap, at the zone-boundary point k = (1, 0, 0), is forbidden or nearly so: its Kane energy 2|p|²/m is under 0.01 eV. The first transition at that point whose mean Kane energy is 1 eV or more lies 2.81 eV higher.", "Some polarisation reaches 1 per μm at 4.03 eV, and at 4.28 eV all of them do, a spread of 0.25 eV. By axis, it is first reached at 4.15 eV along a, 4.03 eV along b and 4.28 eV along c.", "Up to 11 eV, the mean ε₂, smoothed by 0.1 eV, has 5 peaks, of which the lowest in energy and the most prominent are 5.5 at 5.0 eV, 4.0 at 6.8 eV, 6.1 at 8.2 eV and 2.7 at 9.6 eV.", "The remaining notes are on the crystal's structure and ground state.", "The crystal lies 15 meV per atom above another structure of this formula, a measured one (COD 9014695) in space group P2_1/c."]}, "run_times": {"this_property": ["HSE06 single point with band energies (12 atoms, 63 k-points, bands at 5 k-points): 15 s on 16 vCPUs (AMD EPYC).", "r²SCAN single point with independent-particle optics (12 atoms, 96 k-points, 48-point k-mesh for the optics, 107 bands, k·p interpolation between the k-points): 44 s on 4 vCPUs (AMD EPYC).", "r²SCAN single point with independent-particle optics (12 atoms, 96 k-points, 1 k-point for the optics, 41 empty bands): 12 s on 4 vCPUs (AMD EPYC).", "Together these used 7.7 vCPU-minutes."]}}